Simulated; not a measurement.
{"material": "amorphous Ta₀.₆Nb₀.₄O₁.₅₂N₀.₆₅ on GaN", "family": "amorphous insulators on GaN and silicon carbide", "design": {"channel": "GaN", "host": "Ta", "guest": "Nb", "share": 0.4, "nitrogen": 0.3}, "what": "one periodic stack of amorphous Ta₀.₆Nb₀.₄O₁.₅₂N₀.₆₅ and GaN(0001), with two interfaces", "formula": "Ga120Nb14Ta21H18N145O59", "method": "Quenched from the melt with the learned potential PET-MAD, and partly relaxed in r²SCAN with the channel's inner planes held. The barriers use this stack's line-up, HSE06 edges for the channel, and dielectric-dependent PBE0 edges for the vibrating glass. The channel is two mirrored halves, whose backs are capped with hydrogen and face each other across a gap.", "check_against_measurements": {"summary": "Barriers for holes were compared with 18 photoemission values from three groups, mostly of simple oxides on GaN. A change of insulator within one group's values was 0.63 eV off, against 1.03 eV for predicting no change, but among the metal oxides alone it was hardly better than predicting no change. Barriers for electrons failed the same check (1.6 eV off, no better than no change), and oxynitrides, the interface's own dipole and the other properties are unchecked.", "properties": {"barrier for holes": {"bar": "missed, with an error in a change of 0.63 eV, where 0.5 was allowed and predicting no change gives 1.03", "least_change_taken_as_resolved": "0.65 eV"}}, "failed": {"barrier for electrons": "an error in a change of 1.63 eV, against a bar of 0.50 and 1.60 for predicting no change"}}, "known_limit": "Against 12 measured cases on GaN and SiC, ten of this method's conduction edges were within about 0.8 eV, as often high as low. MgO's was about 3 eV too low, and that of an oxide of Al and Ti 1.5 eV too high. So a change in the barrier for electrons between insulators was no better than predicting none.", "caveats": ["By our own rule, a cell is partly crystallised if its cations' strongest Bragg peak is over half a perfect crystal's. Glassy ones have 0.15 to 0.4 of it, and some lie between.", "The hybrid's gaps of these glasses can miss those of real films by about 2 eV either way. Silica's is 9.9 eV against a measured 8.9 (Afanas'ev and Stesmans, 2000), and MgO's barriers on GaN are 2.3 eV for holes and 0.1 for electrons, against a measured 1.2 and 2.8 (Supardan and colleagues, 2019)."], "against_photoemission": "This very pair wasn't compared. In the check's Ta₂O₅ on GaN, the insulator's conduction edge over the channel's valence edge is 0.78 eV above one group's measured value, and the barrier for holes is 0.44 eV above one group's measured value. Nitrogen moves the valence edge, and this design may miss by another amount.", "quench_ps": 13.8, "partly_crystallised": false, "strongest_bragg_peak_of_the_cations": 0.348, "barriers_ev": {"electrons": 0.314, "holes": 0.032}, "r2scan_gap_at_one_k_point_ev": 2.14, "largest_force_left_ev_angstrom": 0.119, "structure_from_learned_potential": {"lattice_angstrom": [[9.567, 5.524, 0.0], [-9.567, 5.524, 0.0], [0.0, 0.0, 47.342]], "sites_fractional": [["Ga", 0.0024, 0.5027, 0.5919], ["Ga", 0.1654, 0.8335, 0.5937], ["Ga", 0.9973, 0.0001, 0.5925], ["Ga", 0.1621, 0.3332, 0.5915], ["Ga", 0.3317, 0.6686, 0.5925], ["Ga", 0.3313, 0.1676, 0.5899], ["Ga", 0.4992, 0.5035, 0.5916], ["Ga", 0.6664, 0.8352, 0.5933], ["Ga", 0.4959, 0.0003, 0.5935], ["Ga", 0.6643, 0.3388, 0.5948], ["Ga", 0.833, 0.6694, 0.5934], ["Ga", 0.8311, 0.1672, 0.5918], ["N", 0.1672, 0.669, 0.5783], ["N", 0.3308, 0.0002, 0.5789], ["N", 0.1622, 0.1664, 0.5783], ["N", 0.3306, 0.5008, 0.5788], ["N", 0.4999, 0.8359, 0.5795], ["N", 0.5005, 0.3369, 0.5788], ["N", 0.6666, 0.6676, 0.579], ["N", 0.8307, 0.0007, 0.5787], ["N", 0.6634, 0.1699, 0.5811], ["N", 0.8329, 0.5013, 0.5802], ["N", 0.0003, 0.8355, 0.5792], ["N", 0.9966, 0.3338, 0.5785], ["Ga", 0.167, 0.6673, 0.5377], ["Ga", 0.3327, 0.9991, 0.5378], ["Ga", 0.1654, 0.1662, 0.5374], ["Ga", 0.3331, 0.5004, 0.5377], ["Ga", 0.5002, 0.8337, 0.5382], ["Ga", 0.501, 0.3344, 0.5377], ["Ga", 0.6671, 0.667, 0.5379], ["Ga", 0.8329, 0.9997, 0.5378], ["Ga", 0.6658, 0.1673, 0.5386], ["Ga", 0.8331, 0.5001, 0.5385], ["Ga", 0.0004, 0.8336, 0.5382], ["Ga", 0.9997, 0.3336, 0.5375], ["N", 0.0, 0.5, 0.5243], ["N", 0.1667, 0.8333, 0.5243], ["N", 0.0, 0.0, 0.5243], ["N", 0.1667, 0.3333, 0.5243], ["N", 0.3333, 0.6667, 0.5243], ["N", 0.3333, 0.1667, 0.5243], ["N", 0.5, 0.5, 0.5243], ["N", 0.6667, 0.8333, 0.5243], ["N", 0.5, 0.0, 0.5243], ["N", 0.6667, 0.3333, 0.5243], ["N", 0.8333, 0.6667, 0.5243], ["N", 0.8333, 0.1667, 0.5243], ["Ga", 0.0, 0.5, 0.4829], ["Ga", 0.1667, 0.8333, 0.4829], ["Ga", 0.0, 0.0, 0.4829], ["Ga", 0.1667, 0.3333, 0.4829], ["Ga", 0.3333, 0.6667, 0.4829], ["Ga", 0.3333, 0.1667, 0.4829], ["Ga", 0.5, 0.5, 0.4829], ["Ga", 0.6667, 0.8333, 0.4829], ["Ga", 0.5, 0.0, 0.4829], ["Ga", 0.6667, 0.3333, 0.4829], ["Ga", 0.8333, 0.6667, 0.4829], ["Ga", 0.8333, 0.1667, 0.4829], ["N", 0.1667, 0.6667, 0.4694], ["N", 0.3333, 1.0, 0.4694], ["N", 0.1667, 0.1667, 0.4694], ["N", 0.3333, 0.5, 0.4694], ["N", 0.5, 0.8333, 0.4694], ["N", 0.5, 0.3333, 0.4694], ["N", 0.6667, 0.6667, 0.4694], ["N", 0.8333, 1.0, 0.4694], ["N", 0.6667, 0.1667, 0.4694], ["N", 0.8333, 0.5, 0.4694], ["N", 0.0, 0.8333, 0.4694], ["N", 1.0, 0.3333, 0.4694], ["Ga", 0.1667, 0.6667, 0.4281], ["Ga", 0.3333, 1.0, 0.4281], ["Ga", 0.1667, 0.1667, 0.4281], ["Ga", 0.3333, 0.5, 0.4281], ["Ga", 0.5, 0.8333, 0.4281], ["Ga", 0.5, 0.3333, 0.4281], ["Ga", 0.6667, 0.6667, 0.4281], ["Ga", 0.8333, 1.0, 0.4281], ["Ga", 0.6667, 0.1667, 0.4281], ["Ga", 0.8333, 0.5, 0.4281], ["Ga", 0.0, 0.8333, 0.4281], ["Ga", 1.0, 0.3333, 0.4281], ["N", 0.0, 0.5, 0.4146], ["N", 0.1667, 0.8333, 0.4146], ["N", 0.0, 0.0, 0.4146], ["N", 0.1667, 0.3333, 0.4146], ["N", 0.3333, 0.6667, 0.4146], ["N", 0.3333, 0.1667, 0.4146], ["N", 0.5, 0.5, 0.4146], ["N", 0.6667, 0.8333, 0.4146], ["N", 0.5, 0.0, 0.4146], ["N", 0.6667, 0.3333, 0.4146], ["N", 0.8333, 0.6667, 0.4146], ["N", 0.8333, 0.1667, 0.4146], ["Ga", 0.0, 0.5, 0.3732], ["Ga", 0.1667, 0.8333, 0.3732], ["Ga", 0.0, 0.0, 0.3732], ["Ga", 0.1667, 0.3333, 0.3732], ["Ga", 0.3333, 0.6667, 0.3732], ["Ga", 0.3333, 0.1667, 0.3732], ["Ga", 0.5, 0.5, 0.3732], ["Ga", 0.6667, 0.8333, 0.3732], ["Ga", 0.5, 0.0, 0.3732], ["Ga", 0.6667, 0.3333, 0.3732], ["Ga", 0.8333, 0.6667, 0.3732], ["Ga", 0.8333, 0.1667, 0.3732], ["N", 0.1667, 0.6667, 0.3597], ["N", 0.3333, 1.0, 0.3597], ["N", 0.1667, 0.1667, 0.3597], ["N", 0.3333, 0.5, 0.3597], ["N", 0.5, 0.8333, 0.3597], ["N", 0.5, 0.3333, 0.3597], ["N", 0.6667, 0.6667, 0.3597], ["N", 0.8333, 1.0, 0.3597], ["N", 0.6667, 0.1667, 0.3597], ["N", 0.8333, 0.5, 0.3597], ["N", 0.0, 0.8333, 0.3597], ["N", 1.0, 0.3333, 0.3597], ["H", 0.3333, 1.0, 0.3382], ["H", 0.1667, 0.1667, 0.3382], ["H", 0.3333, 0.5, 0.3382], ["H", 0.5, 0.8333, 0.3382], ["H", 0.6667, 0.6667, 0.3382], ["H", 0.6667, 0.1667, 0.3382], ["H", 0.8333, 0.5, 0.3382], ["H", 0.0, 0.8333, 0.3382], ["H", 1.0, 0.3333, 0.3382], ["Ga", 0.9988, 0.4997, 0.0006], ["Ga", 0.1689, 0.8352, 0.9996], ["Ga", 0.0024, 0.0033, 0.0003], ["Ga", 0.1657, 0.3314, 0.999], ["Ga", 0.3338, 0.669, 0.0018], ["Ga", 0.3374, 0.1721, 0.999], ["Ga", 0.505, 0.5056, 0.999], ["Ga", 0.6704, 0.8394, 0.0012], ["Ga", 0.5015, 0.0013, 0.9993], ["Ga", 0.6647, 0.3355, 0.0008], ["Ga", 0.8364, 0.6708, 1.0], ["Ga", 0.8359, 0.1708, 0.0014], ["N", 0.1642, 0.6675, 0.0142], ["N", 0.3353, 0.003, 0.0129], ["N", 0.1701, 0.1679, 0.0133], ["N", 0.3336, 0.4996, 0.0124], ["N", 0.501, 0.8356, 0.014], ["N", 0.501, 0.3364, 0.014], ["N", 0.6711, 0.673, 0.0134], ["N", 0.839, 0.0061, 0.0142], ["N", 0.6666, 0.1691, 0.0137], ["N", 0.8323, 0.5017, 0.0132], ["N", 0.0037, 0.8372, 0.0137], ["N", 0.0028, 0.336, 0.0138], ["Ga", 0.166, 0.667, 0.0551], ["Ga", 0.3337, 0.0006, 0.0544], ["Ga", 0.1674, 0.1668, 0.0546], ["Ga", 0.3334, 0.4992, 0.0543], ["Ga", 0.5003, 0.8341, 0.0551], ["Ga", 0.4998, 0.3334, 0.0549], ["Ga", 0.6673, 0.6673, 0.0547], ["Ga", 0.8346, 0.0009, 0.0552], ["Ga", 0.6662, 0.1668, 0.0549], ["Ga", 0.8332, 0.5004, 0.0548], ["Ga", 0.0009, 0.834, 0.0548], ["Ga", 0.0009, 0.3337, 0.055], ["N", 0.0, 0.5, 0.0684], ["N", 0.1667, 0.8333, 0.0684], ["N", 0.0, 0.0, 0.0684], ["N", 0.1667, 0.3333, 0.0684], ["N", 0.3333, 0.6667, 0.0684], ["N", 0.3333, 0.1667, 0.0684], ["N", 0.5, 0.5, 0.0684], ["N", 0.6667, 0.8333, 0.0684], ["N", 0.5, 0.0, 0.0684], ["N", 0.6667, 0.3333, 0.0684], ["N", 0.8333, 0.6667, 0.0684], ["N", 0.8333, 0.1667, 0.0684], ["Ga", 0.0, 0.5, 0.1097], ["Ga", 0.1667, 0.8333, 0.1097], ["Ga", 0.0, 0.0, 0.1097], ["Ga", 0.1667, 0.3333, 0.1097], ["Ga", 0.3333, 0.6667, 0.1097], ["Ga", 0.3333, 0.1667, 0.1097], ["Ga", 0.5, 0.5, 0.1097], ["Ga", 0.6667, 0.8333, 0.1097], ["Ga", 0.5, 0.0, 0.1097], ["Ga", 0.6667, 0.3333, 0.1097], ["Ga", 0.8333, 0.6667, 0.1097], ["Ga", 0.8333, 0.1667, 0.1097], ["N", 0.1667, 0.6667, 0.1232], ["N", 0.3333, 1.0, 0.1232], ["N", 0.1667, 0.1667, 0.1232], ["N", 0.3333, 0.5, 0.1232], ["N", 0.5, 0.8333, 0.1232], ["N", 0.5, 0.3333, 0.1232], ["N", 0.6667, 0.6667, 0.1232], ["N", 0.8333, 1.0, 0.1232], ["N", 0.6667, 0.1667, 0.1232], ["N", 0.8333, 0.5, 0.1232], ["N", 0.0, 0.8333, 0.1232], ["N", 1.0, 0.3333, 0.1232], ["Ga", 0.1667, 0.6667, 0.1646], ["Ga", 0.3333, 1.0, 0.1646], ["Ga", 0.1667, 0.1667, 0.1646], ["Ga", 0.3333, 0.5, 0.1646], ["Ga", 0.5, 0.8333, 0.1646], ["Ga", 0.5, 0.3333, 0.1646], ["Ga", 0.6667, 0.6667, 0.1646], ["Ga", 0.8333, 1.0, 0.1646], ["Ga", 0.6667, 0.1667, 0.1646], ["Ga", 0.8333, 0.5, 0.1646], ["Ga", 0.0, 0.8333, 0.1646], ["Ga", 1.0, 0.3333, 0.1646], ["N", 0.0, 0.5, 0.1781], ["N", 0.1667, 0.8333, 0.1781], ["N", 0.0, 0.0, 0.1781], ["N", 0.1667, 0.3333, 0.1781], ["N", 0.3333, 0.6667, 0.1781], ["N", 0.3333, 0.1667, 0.1781], ["N", 0.5, 0.5, 0.1781], ["N", 0.6667, 0.8333, 0.1781], ["N", 0.5, 0.0, 0.1781], ["N", 0.6667, 0.3333, 0.1781], ["N", 0.8333, 0.6667, 0.1781], ["N", 0.8333, 0.1667, 0.1781], ["Ga", 0.0, 0.5, 0.2194], ["Ga", 0.1667, 0.8333, 0.2194], ["Ga", 0.0, 0.0, 0.2194], ["Ga", 0.1667, 0.3333, 0.2194], ["Ga", 0.3333, 0.6667, 0.2194], ["Ga", 0.3333, 0.1667, 0.2194], ["Ga", 0.5, 0.5, 0.2194], ["Ga", 0.6667, 0.8333, 0.2194], ["Ga", 0.5, 0.0, 0.2194], ["Ga", 0.6667, 0.3333, 0.2194], ["Ga", 0.8333, 0.6667, 0.2194], ["Ga", 0.8333, 0.1667, 0.2194], ["N", 0.1667, 0.6667, 0.233], ["N", 0.3333, 1.0, 0.233], ["N", 0.1667, 0.1667, 0.233], ["N", 0.3333, 0.5, 0.233], ["N", 0.5, 0.8333, 0.233], ["N", 0.5, 0.3333, 0.233], ["N", 0.6667, 0.6667, 0.233], ["N", 0.8333, 1.0, 0.233], ["N", 0.6667, 0.1667, 0.233], ["N", 0.8333, 0.5, 0.233], ["N", 0.0, 0.8333, 0.233], ["N", 1.0, 0.3333, 0.233], ["H", 0.3333, 1.0, 0.2545], ["H", 0.1667, 0.1667, 0.2545], ["H", 0.3333, 0.5, 0.2545], ["H", 0.5, 0.8333, 0.2545], ["H", 0.6667, 0.6667, 0.2545], ["H", 0.6667, 0.1667, 0.2545], ["H", 0.8333, 0.5, 0.2545], ["H", 0.0, 0.8333, 0.2545], ["H", 1.0, 0.3333, 0.2545], ["O", 0.4352, 0.4712, 0.8632], ["Nb", 0.0808, 0.6234, 0.7637], ["N", 0.1536, 0.3284, 0.6323], ["Nb", 0.0077, 0.8494, 0.9387], ["N", 0.4594, 0.2399, 0.8397], ["O", 0.7603, 0.2077, 0.794], ["O", 0.2446, 0.8729, 0.8452], ["N", 0.6633, 0.7882, 0.8558], ["O", 0.1862, 0.2109, 0.6785], ["O", 0.1757, 0.4072, 0.869], ["N", 0.667, 0.8126, 0.6326], ["N", 0.1047, 0.7205, 0.905], ["O", 0.6833, 0.4673, 0.7117], ["N", 0.9901, 0.4853, 0.9595], ["Ta", 0.34, 0.003, 0.9397], ["O", 0.1978, 0.5245, 0.9178], ["O", 0.6955, 0.9243, 0.9088], ["Ta", 0.5133, 0.6881, 0.6571], ["N", 0.8576, 0.6925, 0.6332], ["Nb", 0.312, 0.4601, 0.7627], ["O", 0.8924, 0.059, 0.8423], ["O", 0.0106, 0.9846, 0.7306], ["O", 0.6454, 0.8802, 0.7978], ["O", 0.949, 0.6413, 0.8486], ["O", 0.7359, 0.1884, 0.9152], ["Ta", 0.3336, 0.5196, 0.8919], ["Ta", 0.6201, 0.4193, 0.7498], ["O", 0.3368, 0.6706, 0.632], ["N", 0.3394, 0.3915, 0.7947], ["Ta", 0.3149, 0.2714, 0.7129], ["O", 0.4746, 0.5058, 0.6315], ["O", 0.6787, 0.2399, 0.6863], ["Nb", 0.9655, 0.3328, 0.7937], ["O", 0.0454, 0.1632, 0.8977], ["O", 0.8547, 0.473, 0.9073], ["N", 0.0011, 0.3362, 0.679], ["Ta", 0.8652, 0.3448, 0.707], ["O", 0.3091, 0.676, 0.9636], ["N", 0.8966, 0.8031, 0.9039], ["Ta", 0.8143, 0.3478, 0.938], ["O", 0.6957, 0.4863, 0.8306], ["O", 0.6534, 0.3636, 0.6337], ["O", 0.4586, 0.3367, 0.6798], ["O", 0.0083, 0.3237, 0.8297], ["O", 0.5588, 0.3393, 0.9], ["O", 0.3311, 0.1993, 0.6279], ["O", 0.7141, 0.5887, 0.8802], ["Nb", 0.1518, 0.4956, 0.659], ["Nb", 0.1542, 0.6292, 0.9417], ["O", 0.9711, 0.1657, 0.7785], ["N", 0.1657, 0.8099, 0.6333], ["Nb", 0.3322, 0.8562, 0.6571], ["O", 0.8679, 0.1864, 0.7243], ["O", 0.7055, 0.2917, 0.742], ["O", 0.8778, 0.0087, 0.6787], ["O", 0.3458, 0.6968, 0.877], ["O", 0.6697, 0.3417, 0.9592], ["O", 0.007, 0.996, 0.9598], ["Ta", 0.8303, 0.8316, 0.6573], ["O", 0.2853, 0.1024, 0.7246], ["Ta", 0.6608, 0.3852, 0.6731], ["N", 0.108, 0.7647, 0.7358], ["Ta", 0.6712, 0.0199, 0.9405], ["Ta", 0.5545, 0.4006, 0.8629], ["N", 0.5549, 0.9818, 0.7486], ["Ta", 0.3221, 0.3321, 0.6492], ["O", 0.9146, 0.4848, 0.7896], ["N", 0.2305, 0.0393, 0.7955], ["N", 0.3542, 0.1832, 0.9575], ["O", 0.8663, 0.4936, 0.6763], ["O", 0.8805, 0.7048, 0.9617], ["N", 0.4468, 0.4156, 0.7383], ["Ta", 0.7692, 0.887, 0.8257], ["Nb", 0.3533, 0.2276, 0.8083], ["N", 0.178, 0.8348, 0.9576], ["Ta", 0.273, 0.8155, 0.8813], ["Nb", 0.6035, 0.1523, 0.7713], ["Ta", 0.6966, 0.765, 0.8936], ["O", 0.1289, 0.2793, 0.9612], ["N", 0.1734, 0.2966, 0.7338], ["Nb", 0.4857, 0.842, 0.7742], ["O", 0.9721, 0.4877, 0.7312], ["N", 0.9851, 0.8114, 0.6818], ["Nb", 0.1601, 0.1909, 0.9307], ["O", 0.8496, 0.1654, 0.6311], ["O", 0.8522, 0.784, 0.8129], ["O", 0.6641, 0.6976, 0.6792], ["N", 0.5106, 0.259, 0.7773], ["O", 0.5213, 0.6376, 0.9083], ["N", 0.1319, 0.4736, 0.7723], ["N", 0.5046, 0.0079, 0.9583], ["Ta", 0.2494, 0.891, 0.8052], ["O", 0.4381, 0.6608, 0.7599], ["O", 0.4627, 0.9851, 0.6323], ["Ta", 0.9981, 0.6817, 0.6557], ["Ta", 0.1255, 0.9056, 0.7124], ["O", 0.4642, 0.8051, 0.6761], ["Nb", 0.846, 0.6073, 0.8096], ["Ta", 0.0646, 0.2189, 0.8578], ["O", 0.0569, 0.7352, 0.7957], ["Ta", 0.9967, 0.1409, 0.7404], ["O", 0.2755, 0.7591, 0.7774], ["O", 0.4559, 0.9803, 0.7991], ["O", 0.9747, 0.0004, 0.6318], ["O", 0.0301, 0.515, 0.6308], ["O", 0.281, 0.9347, 0.6865], ["O", 0.1628, 0.6542, 0.6761], ["Nb", 0.4825, 0.3603, 0.9374], ["O", 0.8182, 0.1837, 0.962], ["O", 0.3264, 0.504, 0.6731], ["N", 0.3922, 0.9675, 0.9036], ["O", 0.1762, 0.0211, 0.9202], ["Nb", 0.9777, 0.1671, 0.6554], ["N", 0.5358, 0.5051, 0.9605], ["O", 0.7382, 0.5682, 0.7737], ["Ta", 0.9088, 0.6421, 0.8865], ["N", 0.3177, 0.3531, 0.9164], ["O", 0.6885, 0.8959, 0.9643], ["O", 0.1884, 0.1924, 0.839]]}, "structure_after_r2scan": {"lattice_angstrom": [[9.567, 5.524, 0.0], [-9.567, 5.524, 0.0], [0.0, 0.0, 47.342]], "sites_fractional": [["Ga", 0.0019, 0.5003, 0.5919], ["Ga", 0.1649, 0.831, 0.594], ["Ga", 0.9966, 0.9979, 0.5925], ["Ga", 0.1618, 0.3308, 0.5918], ["Ga", 0.3315, 0.6664, 0.5925], ["Ga", 0.3309, 0.1656, 0.5897], ["Ga", 0.4989, 0.5011, 0.5917], ["Ga", 0.6659, 0.8326, 0.5936], ["Ga", 0.4953, 0.998, 0.5937], ["Ga", 0.6641, 0.3364, 0.5948], ["Ga", 0.8328, 0.6672, 0.5935], ["Ga", 0.8308, 0.1649, 0.592], ["N", 0.1669, 0.6667, 0.5784], ["N", 0.3304, 0.9981, 0.5791], ["N", 0.1617, 0.1642, 0.5783], ["N", 0.3305, 0.4988, 0.5789], ["N", 0.4996, 0.8339, 0.5796], ["N", 0.5004, 0.3351, 0.5788], ["N", 0.6663, 0.6655, 0.5791], ["N", 0.8302, 0.9986, 0.5788], ["N", 0.6631, 0.1675, 0.5811], ["N", 0.8327, 0.4993, 0.5802], ["N", 1.0, 0.8335, 0.5794], ["N", 0.9962, 0.3316, 0.5786], ["Ga", 0.167, 0.6671, 0.5378], ["Ga", 0.3326, 0.9987, 0.5379], ["Ga", 0.1653, 0.1661, 0.5374], ["Ga", 0.3329, 0.5001, 0.5378], ["Ga", 0.5002, 0.8335, 0.5383], ["Ga", 0.501, 0.3343, 0.5377], ["Ga", 0.6671, 0.6668, 0.538], ["Ga", 0.8328, 0.9994, 0.5379], ["Ga", 0.6658, 0.167, 0.5387], ["Ga", 0.8331, 0.5, 0.5385], ["Ga", 0.0004, 0.8334, 0.5382], ["Ga", 0.9996, 0.3333, 0.5376], ["N", 0.0, 0.5, 0.5243], ["N", 0.1667, 0.8333, 0.5243], ["N", 0.0, 0.0, 0.5243], ["N", 0.1667, 0.3333, 0.5243], ["N", 0.3333, 0.6667, 0.5243], ["N", 0.3333, 0.1667, 0.5243], ["N", 0.5, 0.5, 0.5243], ["N", 0.6667, 0.8333, 0.5243], ["N", 0.5, 0.0, 0.5243], ["N", 0.6667, 0.3333, 0.5243], ["N", 0.8333, 0.6667, 0.5243], ["N", 0.8333, 0.1667, 0.5243], ["Ga", 0.0, 0.5, 0.4829], ["Ga", 0.1667, 0.8333, 0.4829], ["Ga", 0.0, 0.0, 0.4829], ["Ga", 0.1667, 0.3333, 0.4829], ["Ga", 0.3333, 0.6667, 0.4829], ["Ga", 0.3333, 0.1667, 0.4829], ["Ga", 0.5, 0.5, 0.4829], ["Ga", 0.6667, 0.8333, 0.4829], ["Ga", 0.5, 0.0, 0.4829], ["Ga", 0.6667, 0.3333, 0.4829], ["Ga", 0.8333, 0.6667, 0.4829], ["Ga", 0.8333, 0.1667, 0.4829], ["N", 0.1667, 0.6667, 0.4694], ["N", 0.3333, 1.0, 0.4694], ["N", 0.1667, 0.1667, 0.4694], ["N", 0.3333, 0.5, 0.4694], ["N", 0.5, 0.8333, 0.4694], ["N", 0.5, 0.3333, 0.4694], ["N", 0.6667, 0.6667, 0.4694], ["N", 0.8333, 1.0, 0.4694], ["N", 0.6667, 0.1667, 0.4694], ["N", 0.8333, 0.5, 0.4694], ["N", 0.0, 0.8333, 0.4694], ["N", 1.0, 0.3333, 0.4694], ["Ga", 0.1667, 0.6667, 0.4281], ["Ga", 0.3333, 1.0, 0.4281], ["Ga", 0.1667, 0.1667, 0.4281], ["Ga", 0.3333, 0.5, 0.4281], ["Ga", 0.5, 0.8333, 0.4281], ["Ga", 0.5, 0.3333, 0.4281], ["Ga", 0.6667, 0.6667, 0.4281], ["Ga", 0.8333, 1.0, 0.4281], ["Ga", 0.6667, 0.1667, 0.4281], ["Ga", 0.8333, 0.5, 0.4281], ["Ga", 0.0, 0.8333, 0.4281], ["Ga", 1.0, 0.3333, 0.4281], ["N", 0.0, 0.5, 0.4146], ["N", 0.1667, 0.8333, 0.4146], ["N", 0.0, 0.0, 0.4146], ["N", 0.1667, 0.3333, 0.4146], ["N", 0.3333, 0.6667, 0.4146], ["N", 0.3333, 0.1667, 0.4146], ["N", 0.5, 0.5, 0.4146], ["N", 0.6667, 0.8333, 0.4146], ["N", 0.5, 0.0, 0.4146], ["N", 0.6667, 0.3333, 0.4146], ["N", 0.8333, 0.6667, 0.4146], ["N", 0.8333, 0.1667, 0.4146], ["Ga", 0.0, 0.5, 0.3732], ["Ga", 0.1667, 0.8333, 0.3732], ["Ga", 0.0, 0.0, 0.3732], ["Ga", 0.1667, 0.3333, 0.3732], ["Ga", 0.3333, 0.6667, 0.3732], ["Ga", 0.3333, 0.1667, 0.3732], ["Ga", 0.5, 0.5, 0.3732], ["Ga", 0.6667, 0.8333, 0.3732], ["Ga", 0.5, 0.0, 0.3732], ["Ga", 0.6667, 0.3333, 0.3732], ["Ga", 0.8333, 0.6667, 0.3732], ["Ga", 0.8333, 0.1667, 0.3732], ["N", 0.1667, 0.6667, 0.3597], ["N", 0.3333, 1.0, 0.3597], ["N", 0.1667, 0.1667, 0.3597], ["N", 0.3333, 0.5, 0.3597], ["N", 0.5, 0.8333, 0.3597], ["N", 0.5, 0.3333, 0.3597], ["N", 0.6667, 0.6667, 0.3597], ["N", 0.8333, 1.0, 0.3597], ["N", 0.6667, 0.1667, 0.3597], ["N", 0.8333, 0.5, 0.3597], ["N", 0.0, 0.8333, 0.3597], ["N", 1.0, 0.3333, 0.3597], ["H", 0.3333, 1.0, 0.3382], ["H", 0.1667, 0.1667, 0.3382], ["H", 0.3333, 0.5, 0.3382], ["H", 0.5, 0.8333, 0.3382], ["H", 0.6667, 0.6667, 0.3382], ["H", 0.6667, 0.1667, 0.3382], ["H", 0.8333, 0.5, 0.3382], ["H", 0.0, 0.8333, 0.3382], ["H", 1.0, 0.3333, 0.3382], ["Ga", 0.9991, 0.4972, 0.0003], ["Ga", 0.1689, 0.8322, 0.9993], ["Ga", 0.0032, 0.0014, 0.0001], ["Ga", 0.1652, 0.3285, 0.9987], ["Ga", 0.3337, 0.6669, 0.0016], ["Ga", 0.338, 0.1698, 0.9986], ["Ga", 0.5045, 0.503, 0.9986], ["Ga", 0.6699, 0.8379, 0.0011], ["Ga", 0.5021, 0.0002, 0.9997], ["Ga", 0.6657, 0.334, 0.0006], ["Ga", 0.8365, 0.6691, 1.0], ["Ga", 0.8352, 0.1679, 0.0011], ["N", 0.1642, 0.6652, 0.0141], ["N", 0.3349, 0.0008, 0.0129], ["N", 0.1708, 0.1661, 0.0132], ["N", 0.3333, 0.4974, 0.0123], ["N", 0.5005, 0.8336, 0.0141], ["N", 0.5017, 0.3343, 0.0138], ["N", 0.6708, 0.6712, 0.0132], ["N", 0.8395, 0.0042, 0.014], ["N", 0.6677, 0.1683, 0.0138], ["N", 0.8331, 0.5003, 0.0132], ["N", 0.0041, 0.8355, 0.0136], ["N", 0.0024, 0.333, 0.0137], ["Ga", 0.166, 0.6668, 0.055], ["Ga", 0.3334, 0.0004, 0.0543], ["Ga", 0.1676, 0.1666, 0.0544], ["Ga", 0.3332, 0.4989, 0.0542], ["Ga", 0.5001, 0.8338, 0.0551], ["Ga", 0.4998, 0.3331, 0.0547], ["Ga", 0.6672, 0.667, 0.0545], ["Ga", 0.8347, 0.0008, 0.0551], ["Ga", 0.6664, 0.1669, 0.0549], ["Ga", 0.8332, 0.5001, 0.0547], ["Ga", 0.0009, 0.8339, 0.0547], ["Ga", 0.0009, 0.3334, 0.0548], ["N", 0.0, 0.5, 0.0684], ["N", 0.1667, 0.8333, 0.0684], ["N", 0.0, 0.0, 0.0684], ["N", 0.1667, 0.3333, 0.0684], ["N", 0.3333, 0.6667, 0.0684], ["N", 0.3333, 0.1667, 0.0684], ["N", 0.5, 0.5, 0.0684], ["N", 0.6667, 0.8333, 0.0684], ["N", 0.5, 0.0, 0.0684], ["N", 0.6667, 0.3333, 0.0684], ["N", 0.8333, 0.6667, 0.0684], ["N", 0.8333, 0.1667, 0.0684], ["Ga", 0.0, 0.5, 0.1097], ["Ga", 0.1667, 0.8333, 0.1097], ["Ga", 0.0, 0.0, 0.1097], ["Ga", 0.1667, 0.3333, 0.1097], ["Ga", 0.3333, 0.6667, 0.1097], ["Ga", 0.3333, 0.1667, 0.1097], ["Ga", 0.5, 0.5, 0.1097], ["Ga", 0.6667, 0.8333, 0.1097], ["Ga", 0.5, 0.0, 0.1097], ["Ga", 0.6667, 0.3333, 0.1097], ["Ga", 0.8333, 0.6667, 0.1097], ["Ga", 0.8333, 0.1667, 0.1097], ["N", 0.1667, 0.6667, 0.1232], ["N", 0.3333, 1.0, 0.1232], ["N", 0.1667, 0.1667, 0.1232], ["N", 0.3333, 0.5, 0.1232], ["N", 0.5, 0.8333, 0.1232], ["N", 0.5, 0.3333, 0.1232], ["N", 0.6667, 0.6667, 0.1232], ["N", 0.8333, 1.0, 0.1232], ["N", 0.6667, 0.1667, 0.1232], ["N", 0.8333, 0.5, 0.1232], ["N", 0.0, 0.8333, 0.1232], ["N", 1.0, 0.3333, 0.1232], ["Ga", 0.1667, 0.6667, 0.1646], ["Ga", 0.3333, 1.0, 0.1646], ["Ga", 0.1667, 0.1667, 0.1646], ["Ga", 0.3333, 0.5, 0.1646], ["Ga", 0.5, 0.8333, 0.1646], ["Ga", 0.5, 0.3333, 0.1646], ["Ga", 0.6667, 0.6667, 0.1646], ["Ga", 0.8333, 1.0, 0.1646], ["Ga", 0.6667, 0.1667, 0.1646], ["Ga", 0.8333, 0.5, 0.1646], ["Ga", 0.0, 0.8333, 0.1646], ["Ga", 1.0, 0.3333, 0.1646], ["N", 0.0, 0.5, 0.1781], ["N", 0.1667, 0.8333, 0.1781], ["N", 0.0, 0.0, 0.1781], ["N", 0.1667, 0.3333, 0.1781], ["N", 0.3333, 0.6667, 0.1781], ["N", 0.3333, 0.1667, 0.1781], ["N", 0.5, 0.5, 0.1781], ["N", 0.6667, 0.8333, 0.1781], ["N", 0.5, 0.0, 0.1781], ["N", 0.6667, 0.3333, 0.1781], ["N", 0.8333, 0.6667, 0.1781], ["N", 0.8333, 0.1667, 0.1781], ["Ga", 0.0, 0.5, 0.2194], ["Ga", 0.1667, 0.8333, 0.2194], ["Ga", 0.0, 0.0, 0.2194], ["Ga", 0.1667, 0.3333, 0.2194], ["Ga", 0.3333, 0.6667, 0.2194], ["Ga", 0.3333, 0.1667, 0.2194], ["Ga", 0.5, 0.5, 0.2194], ["Ga", 0.6667, 0.8333, 0.2194], ["Ga", 0.5, 0.0, 0.2194], ["Ga", 0.6667, 0.3333, 0.2194], ["Ga", 0.8333, 0.6667, 0.2194], ["Ga", 0.8333, 0.1667, 0.2194], ["N", 0.1667, 0.6667, 0.233], ["N", 0.3333, 1.0, 0.233], ["N", 0.1667, 0.1667, 0.233], ["N", 0.3333, 0.5, 0.233], ["N", 0.5, 0.8333, 0.233], ["N", 0.5, 0.3333, 0.233], ["N", 0.6667, 0.6667, 0.233], ["N", 0.8333, 1.0, 0.233], ["N", 0.6667, 0.1667, 0.233], ["N", 0.8333, 0.5, 0.233], ["N", 0.0, 0.8333, 0.233], ["N", 1.0, 0.3333, 0.233], ["H", 0.3333, 1.0, 0.2545], ["H", 0.1667, 0.1667, 0.2545], ["H", 0.3333, 0.5, 0.2545], ["H", 0.5, 0.8333, 0.2545], ["H", 0.6667, 0.6667, 0.2545], ["H", 0.6667, 0.1667, 0.2545], ["H", 0.8333, 0.5, 0.2545], ["H", 0.0, 0.8333, 0.2545], ["H", 1.0, 0.3333, 0.2545], ["O", 0.4385, 0.4601, 0.8626], ["Nb", 0.0808, 0.6122, 0.7635], ["N", 0.1534, 0.3228, 0.6324], ["Nb", 0.0085, 0.8422, 0.9387], ["N", 0.4622, 0.2262, 0.8402], ["O", 0.7597, 0.1947, 0.7935], ["O", 0.2515, 0.867, 0.8451], ["N", 0.6649, 0.7743, 0.8563], ["O", 0.1863, 0.2053, 0.6787], ["O", 0.1773, 0.3946, 0.8689], ["N", 0.6663, 0.8085, 0.633], ["N", 0.1084, 0.7118, 0.9042], ["O", 0.6813, 0.4564, 0.7116], ["N", 0.9908, 0.48, 0.9596], ["Ta", 0.3382, 0.9934, 0.9392], ["O", 0.2023, 0.5169, 0.9176], ["O", 0.6922, 0.9112, 0.9092], ["Ta", 0.5117, 0.6818, 0.6578], ["N", 0.8556, 0.686, 0.6334], ["Nb", 0.3119, 0.4449, 0.7631], ["O", 0.8943, 0.0436, 0.8427], ["O", 0.008, 0.9683, 0.7309], ["O", 0.6405, 0.8653, 0.7989], ["O", 0.9523, 0.6336, 0.8483], ["O", 0.7334, 0.1798, 0.9148], ["Ta", 0.3361, 0.5092, 0.891], ["Ta", 0.6198, 0.4073, 0.75], ["O", 0.3361, 0.6655, 0.632], ["N", 0.339, 0.3761, 0.7952], ["Ta", 0.3121, 0.2566, 0.7133], ["O", 0.4745, 0.501, 0.6316], ["O", 0.678, 0.23, 0.6865], ["Nb", 0.9658, 0.3187, 0.7935], ["O", 0.045, 0.1531, 0.898], ["O", 0.86, 0.4638, 0.907], ["N", 0.0031, 0.3304, 0.6789], ["Ta", 0.8646, 0.3331, 0.707], ["O", 0.3089, 0.6706, 0.9633], ["N", 0.8991, 0.793, 0.904], ["Ta", 0.8149, 0.3395, 0.938], ["O", 0.6988, 0.4733, 0.831], ["O", 0.6522, 0.355, 0.6337], ["O", 0.4565, 0.3254, 0.6799], ["O", 0.0091, 0.3086, 0.8295], ["O", 0.5578, 0.3257, 0.9002], ["O", 0.3298, 0.1951, 0.6277], ["O", 0.717, 0.5769, 0.8812], ["Nb", 0.1508, 0.4898, 0.6586], ["Nb", 0.1552, 0.6206, 0.9409], ["O", 0.9668, 0.1488, 0.7782], ["N", 0.1636, 0.8042, 0.6335], ["Nb", 0.3304, 0.8485, 0.6569], ["O", 0.867, 0.1761, 0.724], ["O", 0.7014, 0.2802, 0.7421], ["O", 0.8807, 0.0035, 0.6792], ["O", 0.3475, 0.6855, 0.8762], ["O", 0.6728, 0.339, 0.9592], ["O", 0.0101, 0.9909, 0.9598], ["Ta", 0.8294, 0.8282, 0.6577], ["O", 0.2857, 0.0891, 0.7254], ["Ta", 0.6598, 0.3752, 0.6732], ["N", 0.1055, 0.7518, 0.736], ["Ta", 0.663, 0.0116, 0.9396], ["Ta", 0.5573, 0.3889, 0.8629], ["N", 0.5619, 0.9689, 0.7488], ["Ta", 0.3234, 0.3269, 0.6496], ["O", 0.9164, 0.4728, 0.7903], ["N", 0.2303, 0.0273, 0.7954], ["N", 0.3546, 0.1771, 0.9573], ["O", 0.8654, 0.4855, 0.6763], ["O", 0.8789, 0.6998, 0.9618], ["N", 0.4452, 0.4023, 0.7381], ["Ta", 0.7686, 0.8739, 0.8257], ["Nb", 0.3589, 0.2151, 0.8081], ["N", 0.1773, 0.8267, 0.9576], ["Ta", 0.2769, 0.8052, 0.8808], ["Nb", 0.6027, 0.1365, 0.771], ["Ta", 0.6976, 0.7544, 0.8941], ["O", 0.1289, 0.274, 0.9611], ["N", 0.1704, 0.2798, 0.7344], ["Nb", 0.485, 0.8266, 0.774], ["O", 0.9692, 0.4733, 0.7318], ["N", 0.9837, 0.8043, 0.6817], ["Nb", 0.1597, 0.1833, 0.9306], ["O", 0.849, 0.1602, 0.6312], ["O", 0.8504, 0.7703, 0.8125], ["O", 0.6638, 0.6956, 0.6796], ["N", 0.5107, 0.2471, 0.7774], ["O", 0.5223, 0.6234, 0.9083], ["N", 0.1309, 0.4592, 0.7723], ["N", 0.5019, 0.0055, 0.9593], ["Ta", 0.2506, 0.8794, 0.8051], ["O", 0.4369, 0.6447, 0.7604], ["O", 0.4605, 0.9781, 0.6323], ["Ta", 0.9942, 0.6741, 0.6557], ["Ta", 0.1238, 0.8944, 0.7127], ["O", 0.4621, 0.7981, 0.6765], ["Nb", 0.8478, 0.5958, 0.8095], ["Ta", 0.0657, 0.2051, 0.8574], ["O", 0.0575, 0.7243, 0.7955], ["Ta", 0.9921, 0.1247, 0.7402], ["O", 0.2759, 0.7485, 0.7772], ["O", 0.4571, 0.9701, 0.7984], ["O", 0.9742, 0.9952, 0.6318], ["O", 0.0277, 0.5088, 0.6308], ["O", 0.2775, 0.9257, 0.6865], ["O", 0.1625, 0.6476, 0.6758], ["Nb", 0.4816, 0.3528, 0.9371], ["O", 0.8135, 0.1759, 0.9618], ["O", 0.3269, 0.499, 0.673], ["N", 0.3979, 0.9494, 0.9051], ["O", 0.1786, 0.0127, 0.9199], ["Nb", 0.9779, 0.162, 0.6553], ["N", 0.5326, 0.4972, 0.9603], ["O", 0.7384, 0.5563, 0.7739], ["Ta", 0.9118, 0.6322, 0.8861], ["N", 0.3167, 0.3426, 0.9158], ["O", 0.6826, 0.8913, 0.9642], ["O", 0.1906, 0.1787, 0.8395]]}, "definitions": "The barrier for holes is the channel's valence edge less the insulator's, and that for electrons is the insulator's conduction edge less the channel's. By our own rule, the glass's valence edge passes over one filled level for every 20 anions, which in oxides usually puts it 0.2 to 0.7 eV under the highest, and with nitrogen can put it further. Its conduction edge passes over up to as many empty levels that are spread over fewer than ten atoms.", "run_times": ["r²SCAN and HSE06 on the channel's crystal (4 atoms): 11 s on 16 vCPUs (Intel Xeon).", "melt, quench and vibrations of the glass with PET-MAD, 6 runs (95 atoms): 1,783 to 2,959 s each on 4 vCPUs (AMD EPYC).", "r²SCAN relaxation of the glass in the DFT code, 6 runs (95 atoms): 259 to 1,347 s each on 16 vCPUs (Intel Xeon).", "levels of the glass in the DFT code, once with HSE06 and twice with dielectric-dependent PBE0, 6 runs (95 atoms): 275 to 413 s each on 16 vCPUs (Intel Xeon).", "melt and quench of the insulator on the channel with PET-MAD, 10 runs (287 atoms): 957 to 2,280 s each on 16 vCPUs (AMD EPYC, Intel Xeon).", "r²SCAN relaxation of the stack in the DFT code, 10 runs (377 atoms): 342 to 1,362 s each on 16 vCPUs (Intel Xeon)."]}